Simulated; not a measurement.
{"formula": "CoS2O6F2", "space_group": "P-3", "property": "magnetic ordering temperature, exchange couplings and magnons", "method": {"name": "r²SCAN+U+rVV10 (U = 2.3 eV on Co) fit to collinear orders' energies, with a classical Monte Carlo", "program": "The DFT code and UppASD 6.0.2", "known_error": "On oxides and fluorides with a U it was mostly too low, and came within a quarter of the measured ordering temperature for 7 of 9 in our first test but only 1 of 11 in a second, where it gave 0.1 to 2 times the measured one, and it was far too high for a ferromagnetic iodide."}, "notes": ["These values belong to the calculated collinear order, which may well not be the real one, and another order would have others.", "The couplings are from the energies of collinear orders, with the relaxed crystal held. 6 runs were made, in cells of up to 22 atoms. The k-meshes have 36 to 50 points.", "They are fitted to E = −Σ J e·e over pairs of unit vectors, so a positive J favours parallel spins. There are 3 couplings, out to 8.3 Å, which take in those of longer bonds. They have as many terms as there are energies, so nothing tests the fit.", "The model leaves out anisotropy, which can hold a collinear order against a small gain.", "The Curie–Weiss temperature is much rougher than an ordering temperature, and can have the wrong sign where couplings compete.", "A coupling's neighbours are the number of such pairs that an atom of its first site has, on average.", "With the same couplings, quantum spins S would have mean-field and Curie–Weiss temperatures (S + 1)/S times as large as these classical ones.", "With a U the couplings and magnons may still be too strong. Classical spins order too low, which can hide that in the temperature.", "The remaining notes are on the crystal's structure and ground state.", "In our tests on oxides, the gap in r²SCAN with a U missed measured ones by 0.5 eV on average, and was about as often too wide as too narrow.", "r²SCAN+U+rVV10 can choose the wrong magnetic order, or give one to a crystal that really has none."], "caution": "Some of these results are doubtful; see the notes after them.", "values": {"curie_temperature_K": null, "mean_field_temperature_K": null, "curie_weiss_temperature_K": 3.2, "model_keeps_the_order": false, "magnon_bandwidth_meV": null, "mean_spins_with_what_they_induce_μB": {"Co": 3.0}, "chief_couplings": [{"pair": "Co–Co", "distance_Å": 4.96, "neighbours": 6, "J_meV": 0.14}, {"pair": "Co–Co", "distance_Å": 6.66, "neighbours": 2, "J_meV": 0.0}, {"pair": "Co–Co", "distance_Å": 8.3, "neighbours": 6, "J_meV": 0.0}]}, "structure": {"cell": {"a": 4.958, "c": 6.661}, "sites": [["Co", "1a", 0, 0, 0], ["S", "2d", "1/3", "2/3", 0.2318], ["O", "6g", 0.0652, 0.3692, 0.1812], ["F", "2d", "1/3", "2/3", 0.4655]], "relaxed_in": "r²SCAN+U+rVV10 (U = 2.3 eV on Co)", "starting_structure": "a guess, made by putting other elements into another crystal's structure, and relaxing or resizing it with learned potentials"}, "ground_state": {"method": "r²SCAN+U+rVV10", "program": "dft", "energy_above_hull_meV_per_atom": 0, "magnetic_order": "ferromagnetic", "kind_of_order_is_decided_in_this_method": false}, "notes_on_the_results": {"notes": ["All of one atom's couplings add up to: Co +0.83 meV.", "Cooled in UppASD, the model ends in another collinear order, 0.01 meV per spin below this order. That gain is 2.3% of the cooled state's energy. In that state the Co–Co pairs at 6.66 Å that are parallel in this order have a mean cosine of −1.00, and the Co–Co pairs at 8.30 Å that are parallel in this order have a mean cosine of −1.00.", "In a classical Monte Carlo (UppASD) the cooled state orders at 1.9 K, against 3.3 K in mean field. Since that state isn't the collinear order that was calculated, neither of its temperatures is given as a value.", "The remaining notes are on the crystal's structure and ground state.", "The magnetic order is undecided, since the lowest states are too close to rank with confidence."]}, "run_times": {"this_property": ["r²SCAN+U+rVV10 single point, 6 runs (22 atoms, spin-polarised): from 8 s (50 k-points) to 13 s (45 k-points) on 16 vCPUs (AMD EPYC), summing to 67 s.", "UppASD, classical Heisenberg Monte Carlo temperature scan with the model's ground state (1 spin and 7 couplings per cell, supercells of some thousands of spins): 31 s on 16 vCPUs (AMD EPYC).", "Together these used 26 vCPU-minutes."]}}